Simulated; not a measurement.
{"formula": "AgAuS2", "space_group": "C2/m", "property": "lattice thermal conductivity", "of": {"temperature_K": 600}, "method": {"name": "the phonons' Boltzmann equation with three-phonon, four-phonon and isotope scattering but none by electrons, and wave-like tunnelling between branches, on forces from r²SCAN+rVV10", "program": "The DFT code, phono3py 4.13 and FourPhonon 1.3, with our own scripts for the force constants", "known_error": "In our test of r²SCAN near 300 K on 7 crystals with such strongly damped phonons, it was typically a factor of 1.4 from the measured value, and mostly too low. None of those was a metal or a magnet, or held hydrogen."}, "notes": ["The crystal is taken as perfectly ordered, and any mixing of its elements on one kind of site, as in a solid solution, would usually lower the conductivity, and greatly if their masses differ widely.", "The conductivity is a mean over directions, for the perfect lattice as it is at 0 K, whether or not that survives to this temperature.", "The force constants were fitted to the forces in 192 randomly displaced supercells, without the long-range forces of Born charges, which need a gap.", "The strongest bonds set the cubic forces' share, which says little of a loosely held atom.", "The carriers' medians are weighted by the heat that each mode carries, and that of the free path needn't be the product of the other two. These medians follow whichever modes still carry the heat, so more scattering can raise them.", "The carriers' speed along a direction is only its part that way, and the figures that name no direction are of the mean.", "Branches are counted from the lowest at each wavevector.", "The phonons' mesh has 3,762 wavevectors, and a listed mode's share of the heat is that of all its equivalent wavevectors together. The modes nearest Γ also stand for the longer waves that the mesh misses, so their shares, and those of the lowest frequencies, depend on the mesh. The four-phonon rates are sampled at random, so the lifetime and share of a mode that is scattered mostly that way can be far off.", "Tunnelling between branches is in the conductivity, and is left out of the shares of the heat and of the medians.", "The heat capacity and the diffusivity too are the vibrations' alone.", "The supercells' electrons are smeared by 0.2 eV, which weakens any anomaly that comes from the Fermi surface.", "Wavevectors q are in the reciprocal axes of the conventional cell.", "The values leave out spin–orbit coupling.", "The remaining notes are on the crystal's structure and ground state.", "r²SCAN+rVV10 puts Cu's and Ag's filled d levels too high, so such a compound's gap is typically 0.6 to 1.1 eV too narrow, and can close."], "caution": "Some of these results are doubtful; see the notes after them.", "structure": {"cell": {"a": 7.522, "b": 3.524, "c": 6.596, "beta": 113.67}, "sites": [["Ag", "2a", 0, 0, 0], ["Au", "2d", 0, 0.5, 0.5], ["S", "4i", 0.164, 0, 0.7462]], "relaxed_in": "r²SCAN+rVV10", "starting_structure": "a calculated one from the Alexandria database"}, "values": {"conductivity_W_per_m_K": 1.6, "conductivity_by_axis_W_per_m_K": {"a": 0.57, "b": 2.7, "c": 1.6}, "principal_conductivities_W_per_m_K": [0.48, 1.6, 2.7], "isotopically_pure_conductivity_W_per_m_K": 1.6, "conductivity_in_100_nm_grains_W_per_m_K": 1.4, "conductivity_by_axis_within_one_100_nm_grain_W_per_m_K": {"a": 0.51, "b": 2.5, "c": 1.4}, "frequency_below_which_heat_is_carried_in_100_nm_grains_cm-1": {"50%": 71, "90%": 249}, "percent_of_heat_by_the_lowest_three_branches_in_100_nm_grains": 40, "lattice_thermal_diffusivity_mm2_per_s": 0.78, "isochoric_heat_capacity_MJ_per_m3_K": 2.03, "heat_carriers": {"median_free_path_nm": 3.9, "median_speed_km_per_s": 1.7, "median_lifetime_ps": 2.0, "percent_of_heat_capacity_that_carries_half_the_heat": 6.2}, "heat_carriers_along_the_best_direction": {"median_speed_km_per_s": 1.8, "median_lifetime_ps": 1.9, "percent_of_heat_capacity_that_carries_half_the_heat": 3.8}, "heat_carriers_along_the_worst_direction": {"median_speed_km_per_s": 0.87, "median_lifetime_ps": 4.2, "percent_of_heat_capacity_that_carries_half_the_heat": 0.69}, "frequency_below_which_heat_is_carried_cm-1": {"50%": 66, "90%": 237}, "percent_of_heat_by_frequency_cm-1": {"0 to 50": 35, "50 to 100": 40, "100 to 150": 13, "150 to 200": 0, "200 to 250": 4, "250 to 300": 4, "300 to 350": 5}, "percent_of_heat_by_branch": {"1": 13, "2": 17, "3": 14, "4": 15, "5": 12, "6": 16, "7 to 12": 13}, "modes_that_carry_the_most_heat": [{"branch": 2, "at": "q = (1/9, 1/19, 0)", "equivalent_wavevectors": 4, "frequency_cm-1": 12, "speed_km_per_s": 1.9, "lifetime_ps": 40, "percent_of_heat": 0.9}, {"branch": 1, "at": "q = (1/9, 0, −1/11)", "equivalent_wavevectors": 2, "frequency_cm-1": 6, "speed_km_per_s": 1.6, "lifetime_ps": 84, "percent_of_heat": 0.8}, {"branch": 2, "at": "q = (0, 1/19, 1/11)", "equivalent_wavevectors": 4, "frequency_cm-1": 13, "speed_km_per_s": 1.8, "lifetime_ps": 40, "percent_of_heat": 0.8}, {"branch": 3, "at": "q = (1/9, 0, −1/11)", "equivalent_wavevectors": 2, "frequency_cm-1": 17, "speed_km_per_s": 3.0, "lifetime_ps": 21, "percent_of_heat": 0.7}, {"branch": 2, "at": "q = (0, 1/19, 0)", "equivalent_wavevectors": 2, "frequency_cm-1": 10, "speed_km_per_s": 2.2, "lifetime_ps": 37, "percent_of_heat": 0.6}, {"branch": 2, "at": "q = (0, 0, 1/11)", "equivalent_wavevectors": 2, "frequency_cm-1": 10, "speed_km_per_s": 1.9, "lifetime_ps": 46, "percent_of_heat": 0.6}, {"branch": 3, "at": "q = (0, 0, 1/11)", "equivalent_wavevectors": 2, "frequency_cm-1": 15, "speed_km_per_s": 3.0, "lifetime_ps": 18, "percent_of_heat": 0.6}, {"branch": 2, "at": "q = (1/9, 0, −1/11)", "equivalent_wavevectors": 2, "frequency_cm-1": 6, "speed_km_per_s": 1.6, "lifetime_ps": 57, "percent_of_heat": 0.6}], "heat_capacity_weighted_anharmonic_linewidth_percent_of_frequency": 6.0, "that_linewidth_without_four_phonon_scattering_percent": 2.4, "cubic_forces_at_classical_thermal_displacements_percent_of_harmonic": 28, "four_phonon_percent_of_heat_carrying_phonons_scattering": 41, "tunnelling_percent_of_conductivity": 9}, "ground_state": {"method": "r²SCAN+rVV10", "program": "dft", "energy_above_hull_meV_per_atom": 5, "magnetic_order": "none"}, "notes_on_the_results": {"notes": ["The direction of the lowest principal value lies 7° from the normal to b and c.", "In r²SCAN+rVV10 the crystal has no gap, or one of under 0.1 eV. Heat that electrons carry, which is most of a good metal's, is left out, and so is their scattering of phonons. In our test, InAs, InSb and black phosphorus, whose calculated gaps are under 0.1 eV, came within 13% of their measured conductivities. Cu, TiC and θ-TaN came within 15% of the lattice's part in published calculations that have that scattering, but W was 4 times as high. Al was about 2 to 3.5 times as high as published even without it. TiN, HfN, TaC and NbC, which were checked for their high values, were 4 to 9 times as high as published lattice parts.", "The conductivity would be 106% higher without four-phonon scattering, and 3% lower in the relaxation-time approximation. The rise without four-phonon scattering is more than those collisions' share suggests, partly since it rests on modes with little other scattering, which are sampled coarsely.", "Our own correction for the longest sound waves, which phono3py's mesh samples poorly, gives 4% of the conductivity.", "The grains' walls are taken to scatter every phonon. The conductivity in grains includes 0.15 W/(m K) of tunnelling, which was calculated again with the walls' scattering added to the modes' widths. The values by axis within one grain include tunnelling.", "Tunnelling isn't calculated again for the mean values without four-phonon scattering and with one isotope of each element, but is held at 0.15 W/(m K).", "By the fitted force constants, the lowest optical mode at Γ is 42 cm⁻¹, moving the atoms mostly along b, with 71% of its kinetic energy on Ag and 22% on Au; and the lowest mode of the waves that double the cell, at q = (1, 0, 1/2), is 23 cm⁻¹, moving the atoms mostly along b, with 76% of its kinetic energy on Au and 24% on S. Under 40 cm⁻¹ the fit can be off by tens of cm⁻¹, and can hide a weak instability. A mode can be low because its atoms are heavy, so these shares needn't show which atom is held most loosely.", "At 600 K its phonons are strongly damped. Heat then also shifts their frequencies, which is left out, and can change the value by a third or more.", "A separate calculation of its harmonic spectrum, by frozen waves, found no imaginary mode at its own wavevectors.", "The remaining notes are on the crystal's structure and ground state.", "The crystal's strongest bonds, judged by their lengths, formed layers before its relaxation, and now form a three-dimensional network.", "The crystal lies 5 meV per atom above another structure of this formula, one built by analogy with a form of NaAuSe₂, in space group P2_1/c."]}, "run_times": {"this_property": ["Drawing of randomly displaced supercells: 2 s on 4 vCPUs (AMD EPYC).", "r²SCAN+rVV10 single point, 196 runs: from 6 s (16 atoms, 48 k-points) to 53 s (32 atoms, 100 k-points) on 16 vCPUs (AMD EPYC), summing to 50 min.", "phono3py and FourPhonon, phonon Boltzmann transport with three-phonon scattering and randomly sampled four-phonon processes, after a fit of force constants to given forces (4 atoms, 3,762 three-phonon q-points): 8.0 min on 16 vCPUs (AMD EPYC).", "Together these used 15 vCPU-hours."]}}